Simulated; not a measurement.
{"formula": "RbUIrO6", "space_group": "Imma", "property": "Mössbauer parameters", "of": {"nucleus": "193Ir"}, "method": {"name": "r²SCAN", "program": "dft", "known_error": "These runs use the DFT code's usual PAW data, as the ground state did."}, "notes": ["The hyperfine field rests on the calculated magnetic order, leaves out its orbital and dipolar parts, which can be as large, and isn't given as a value. It has hardly been tested at this nucleus, and may be several times off.", "Spin–orbit coupling is left out, which can move the gradients at and beside U and Ir. In our tests it moved some heavy elements' by next to nothing, and Bi's in Bi₂Se₃ by over half.", "The gradients are those of the magnetic state, whose order, uneven filling of the orbitals or slight distortion can give a site a gradient or an asymmetry that the structure's symmetry forbids.", "The gradient at Ir depends on how its open d shell is filled, which spin–orbit coupling, left out here, can change. In our tests on four salts of Fe with nearly degenerate d orbitals, the splittings were mostly 1.6 to 3 times too large.", "The remaining notes are on the crystal's structure and ground state.", "The magnetic orders were compared without spin–orbit coupling, which is strong on Ir, and can change which is lowest.", "r²SCAN can choose the wrong magnetic order, or give one to a crystal that really has none."], "caution": "The crystal's structure or ground state is in some doubt; see the notes after the results.", "values": {"sites": {"Ir": {"isomer_shift_mm_per_s": 0.05, "quadrupole_splitting_mm_per_s": 3.23, "Vzz_1e21_V_per_m2": 20.9, "asymmetry": 0.05, "Vzz_axis": "towards a neighbouring O", "contact_hyperfine_field_T": null}}}, "structure": {"cell": {"a": 7.171, "b": 7.841, "c": 10.615}, "sites": [["Rb", "4e", 0, 0.25, 0.6129], ["U", "4a", 0, 0, 0], ["Ir", "4c", 0.25, 0.25, 0.25], ["O", "4e", 0, 0.25, 0.2919], ["O", "4e", 0, 0.25, 0.9226], ["O", "16j", 0.2071, 0.0717, 0.1227]], "relaxed_in": "r²SCAN", "starting_structure": "a calculated one from the Alexandria database"}, "ground_state": {"method": "r²SCAN", "program": "dft", "energy_above_hull_meV_per_atom": 61, "magnetic_order": "antiferromagnetic"}, "notes_on_the_results": {"notes": ["The parameters are for atoms at rest. Velocities are for the γ ray of 73 keV. The splitting has the sign of eQVzz, for the ground level's tabulated quadrupole moment Q of +751 mb (Stone, IAEA, INDC(NDS)-0833, 2021).", "At Ir the calculation gives a contact hyperfine field of size 34.2 T.", "By Löwdin's projections in the DFT code, Ir's d orbitals hold 6.72 electrons, and dxy + dx²−y² − (dxz + dyz)/2 − dz² is +0.48, with z along the axis of Vzz. These counts move charge from anions to cations, so they compare only between sites with like neighbours, and to about 0.03 electron. A positive imbalance makes Vzz more positive, but uneven p orbitals, which aren't counted, often outweigh it.", "The isomer shift is against Ir metal, from the density at the nucleus by a straight line that is fitted to the measured shifts of 7 sites. So few sites make the known error itself unsure, and five of them are complex ions, which we calculated in salts of our own choice.", "The remaining notes are on the crystal's structure and ground state.", "Against the structure on which the magnetic orders were first compared, the lowest one's relaxation shifts atoms by up to 0.10 Å.", "Without a U, the gap in r²SCAN of a compound with moments on an open d shell can be several times too narrow.", "We don't give the band gap with spin–orbit coupling, which is in doubt."]}, "run_times": {"this_property": ["r²SCAN single point with electric field gradients (18 atoms, 140 k-points, spin-polarised): 80 s on 4 vCPUs (Intel Xeon).", "r²SCAN single point (18 atoms, 140 k-points, spin-polarised): 54 s on 16 vCPUs (Intel Xeon).", "Together these used 20 vCPU-minutes."]}}